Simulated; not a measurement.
{"formula": "Yb2GaPO6", "space_group": "I4/m", "property": "a calculation that gave no result", "of": {"calculation": "the phonons' Boltzmann equation", "settings": {"functional": "r2SCAN", "temperature": 300, "grain": 100}}, "method": {"name": "the phonons' Boltzmann equation, for the crystal as relaxed in r²SCAN", "program": "dft"}, "notes": ["The remaining notes are on the crystal's structure and ground state.", "r²SCAN binds trivalent Yb too weakly, by about 0.6 eV for each Yb atom beyond its usual error, and divalent YbCl₂ by 0.4, in our tests against measurement.", "r²SCAN can give a metal moments that are too large, or that the real one lacks, and can choose the wrong order."], "caution": "The crystal's structure or ground state is in some doubt; see the notes after the results.", "structure": {"cell": {"a": 5.195, "c": 7.534}, "sites": [["Yb", "4d", 0, 0.5, 0.25], ["Ga", "2a", 0, 0, 0], ["P", "2b", 0, 0, 0.5], ["O", "4e", 0, 0, 0.2676], ["O", "8h", 0.2244, 0.311, 0]], "relaxed_in": "r²SCAN", "starting_structure": "a calculated one from the Alexandria database"}, "ground_state": {"method": "r²SCAN", "program": "dft", "energy_above_hull_meV_per_atom": 365, "magnetic_order": "ferromagnetic", "kind_of_order_is_decided_in_this_method": false}, "notes_on_the_results": {"notes": ["The conductivity isn't settled, since in 15 of the 64 pairs of displaced supercells the electrons settled with other magnetic moments than the crystal's at rest. The supercells have other k-points and another smearing than the ground state, which can change a metal's moments too.", "The remaining notes are on the crystal's structure and ground state.", "The magnetic order is undecided, since no order with opposed spins was tried.", "r²SCAN puts ytterbium's filled 4f states too high, which often closes a gap, and then makes its magnetic order unreliable. In that functional the crystal's electrons nearly fill whole bands, so the real one may well be a semiconductor.", "Spin–orbit coupling takes the ground state's density of states at the Fermi level from 0.75 to 1.37 per eV per atom. So large a change may come from a sharp peak, and is then unreliable.", "Its moment on Yb probably comes from its 4f states lying too high, since divalent Yb has none."]}, "run_times": {"this_calculation": ["Drawing of randomly displaced supercells: 2 s on 4 vCPUs (AMD EPYC).", "r²SCAN single point, 132 runs (spin-polarised): from 30 s (30 atoms, 60 k-points) to 3.5 min (40 atoms, 45 k-points) on 16 vCPUs (Intel Xeon), summing to 2.7 h.", "Together these used 44 vCPU-hours."]}}